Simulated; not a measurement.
{"formula": "Zr2Pt9Ga", "space_group": "P4/mmm", "property": "relaxed structure and formation energy", "method": {"name": "r²SCAN", "program": "our DFT code", "known_error": "On alloys and other crystals with few anions or none in our tests, it missed measured formation enthalpies by 0.05 eV per atom and volumes by 1.5% on average. Its competing phases and elements may have used any of our builds. Put on one zero, their energies agreed within 0.13 meV per atom in nine of ten, but about one magnetic run in fifty ended in another state."}, "notes": ["A learned potential took the relaxation's first steps, and DFT finished it. No distortion of lower symmetry was looked for, except any that an order of spins or orbitals brings, so the crystal may be unstable against one.", "The values with spin–orbit coupling rest on a further run, with no atom moved. All the others leave it out. In our tests on six compounds, our DFT code and VASP differed by 0.01 eV per atom on average in the coupling's effect on the formation energy.", "The hull is built from a list of measured and predicted phases of these elements, in the same method. Most of those were relaxed by a learned potential and then loosely by DFT, which in a few left the potential's cell as it was.", "In our tests the cohesive energies of 22 transition metals missed by 0.4 eV per atom on average, and a compound carries its elements' errors in proportion.", "The states at the Fermi level are averaged over about 0.1 eV.", "A label such as Pt1 counts that element's sites, in the structure's order.", "The formation energy is relative to ω-Zr (lower in r²SCAN than its usual form), fcc Pt and α-Ga.", "Our list of phases has no other structure of this formula, so none was compared."], "values": {"formation_energy_eV_per_atom": -0.913, "energy_above_hull_meV_per_atom": 0, "cohesive_energy_eV_per_atom": 6.36, "band_gap_eV": 0.0, "states_at_fermi_level_per_eV_per_atom": 0.33, "unenhanced_sommerfeld_coefficient_mJ_per_K2_per_mol_of_atoms": 0.77, "density_g_per_cm3": 17.55, "volume_Å3_per_atom": 15.83, "magnetic_order": "none", "formation_energy_with_spin_orbit_eV_per_atom": -0.88, "band_gap_with_spin_orbit_eV": 0.0, "states_at_fermi_level_with_spin_orbit_per_eV_per_atom": 0.34, "dimensions_of_bonding": 3, "is_polar": false, "nearest_neighbours_Å": {"Pt–Ga": 2.78, "Pt–Pt": 2.78, "Zr–Pt": 2.81}, "neighbours": {"Zr": "12 Pt (4 at 2.81, 4 at 2.82 and 4 at 2.86 Å) [cuboctahedron]", "Pt1": "8 Pt at 2.78 Å and 4 Ga at 2.82 Å [cuboctahedron]", "Pt2": "8 Pt (4 at 2.82 and 4 at 2.84 Å) and 4 Zr at 2.86 Å [cuboctahedron]", "Pt3": "4 Zr at 2.82 Å and 8 Pt (4 at 2.83 and 4 at 2.84 Å) [cuboctahedron]", "Pt4": "8 Pt (2 at 2.78, 4 at 2.82 and 2 at 2.83 Å), 2 Ga at 2.78 Å and 2 Zr at 2.81 Å [cuboctahedron]", "Ga": "12 Pt (8 at 2.78 and 4 at 2.82 Å) [cuboctahedron]"}, "shortest_distances_of_other_pairs_Å": {"Zr–Ga": 3.91, "Zr–Zr": 3.99, "Ga–Ga": 3.99}, "lowest_mixture_of_other_formulas": [{"formula": "ZrPt6Ga", "space_group": "P4/mmm", "share_of_atoms": 0.667, "formation_energy_eV_per_atom": -0.806, "structure_is_from": "Alexandria"}, {"formula": "ZrPt3", "space_group": "P6_3/mmc", "share_of_atoms": 0.333, "formation_energy_eV_per_atom": -1.119, "structure_is_from": "the Materials Project"}], "energy_above_that_mixture_meV_per_atom": -3}, "structure": {"cell": {"a": 3.994, "c": 11.911}, "sites": [["Zr", "2g", 0, 0, 0.3284], ["Pt", "1c", 0.5, 0.5, 0], ["Pt", "2e", 0, 0.5, 0.5], ["Pt", "2h", 0.5, 0.5, 0.331], ["Pt", "4i", 0, 0.5, 0.1627], ["Ga", "1a", 0, 0, 0]], "relaxed_in": "r²SCAN", "before_relaxation": {"source": "a calculated one from the Alexandria database", "space_group": "P4/mmm", "cell": {"a": 4.026, "c": 12.014}, "sites": [["Zr", "2g", 0, 0, 0.3281], ["Pt", "1c", 0.5, 0.5, 0], ["Pt", "2e", 0, 0.5, 0.5], ["Pt", "2h", 0.5, 0.5, 0.3309], ["Pt", "4i", 0, 0.5, 0.1629], ["Ga", "1a", 0, 0, 0]]}}, "notes_on_the_results": {"notes": ["The relaxed crystal is itself among the listed phases, one from Alexandria.", "No lower state came from starting with parallel spins."]}, "run_times": {"relaxation_and_ground_state": ["The learned potential PET-MAD, first guess at the structure, which DFT may not use (12 atoms): 11 s on 4 vCPUs (AMD EPYC).", "Our DFT code, r²SCAN single point, 5 runs (12 atoms): from 10 s (243 k-points, light settings) to 18 s (243 k-points, spin-polarised, light settings) on 4 vCPUs (AMD EPYC), summing to 74 s.", "Our DFT code, r²SCAN relaxation (12 atoms, 196 k-points, 5 steps): 9 s on 16 vCPUs (AMD EPYC).", "Our DFT code, r²SCAN single point with band energies (12 atoms, 256 k-points, bands at 126 k-points): 14 s on 16 vCPUs (AMD EPYC).", "Our DFT code, r²SCAN single point with density of states (12 atoms, 150 k-points, 1,200-point k-mesh for the density of states): 10 s on 16 vCPUs (AMD EPYC).", "Our DFT code, r²SCAN+SOC single point with density of states (12 atoms, 150 k-points, 1,200-point k-mesh for the density of states): 36 s on 16 vCPUs (AMD EPYC).", "Together these used 24 vCPU-minutes."]}}